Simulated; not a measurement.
{"formula": "NaBa4Ru3O12", "space_group": "P6_3mc", "property": "electric field gradients and quadrupole couplings", "method": {"name": "r²SCAN", "program": "dft", "known_error": "In our tests on 74 crystals, none a known magnet or with a U, 83 quadrupole couplings lay typically 10% from the measured ones, but small ones can be far off, and in four salts with nearly degenerate d orbitals Fe's Mössbauer splittings were mostly 1.6 to 3 times too large."}, "notes": ["The gradients are for atoms at rest. Vzz is the tensor's principal value of largest size. A coupling is the size of eQVzz/h, for the isotope's tabulated quadrupole moment Q (Stone, IAEA, INDC(NDS)-0833, 2021). A site's number counts its element's sites in the structure's order.", "The gradients are those of the magnetic state, whose order, uneven filling of the orbitals or slight distortion can give a site a gradient or an asymmetry that the structure's symmetry forbids. Where it makes a site's atoms differ, the largest is given. An NQR line leaves out the hyperfine field of that order, which would split it.", "The remaining notes are on the crystal's structure and ground state.", "r²SCAN can choose the wrong magnetic order, or give one to a crystal that really has none."], "caution": "The crystal's structure or ground state is in some doubt; see the notes after the results.", "structure": {"cell": {"a": 5.802, "c": 19.269}, "sites": [["Na", "2b", "1/3", "2/3", -0.0012], ["Ba", "2a", 0, 0, 0.0562], ["Ba", "2b", "1/3", "2/3", 0.1851], ["Ba", "2b", "1/3", "2/3", 0.4371], ["Ba", "2b", "1/3", "2/3", 0.8118], ["Ru", "2a", 0, 0, 0.2372], ["Ru", "2a", 0, 0, 0.3766], ["Ru", "2b", "1/3", "2/3", 0.6211], ["O", "6c", 0.1501, 0.8499, 0.3031], ["O", "6c", 0.1568, 0.8432, 0.9279], ["O", "6c", 0.1646, 0.8354, 0.6834], ["O", "6c", 0.4868, 0.5132, 0.5675]], "relaxed_in": "r²SCAN", "starting_structure": "a measured one from the Crystallography Open Database"}, "values": {"sites": {"Na": {"Vzz_1e21_V_per_m2": -0.28, "asymmetry": 0.0, "Vzz_axis": "along c", "isotope": "23Na", "quadrupole_coupling_size_MHz": 0.693, "highest_NQR_line_MHz": 0.347}, "Ba1": {"Vzz_1e21_V_per_m2": 1.81, "asymmetry": 0.0, "isotope": "137Ba", "quadrupole_coupling_size_MHz": 10.4, "highest_NQR_line_MHz": 5.18}, "Ba2": {"Vzz_1e21_V_per_m2": 0.74, "asymmetry": 0.0, "isotope": "137Ba", "quadrupole_coupling_size_MHz": 4.21, "highest_NQR_line_MHz": 2.11}, "Ba3": {"Vzz_1e21_V_per_m2": 6.69, "asymmetry": 0.0, "isotope": "137Ba", "quadrupole_coupling_size_MHz": 38.2, "highest_NQR_line_MHz": 19.1}, "Ba4": {"Vzz_1e21_V_per_m2": 0.98, "asymmetry": 0.0, "isotope": "137Ba", "quadrupole_coupling_size_MHz": 5.57, "highest_NQR_line_MHz": 2.78}, "Ru1": {"Vzz_1e21_V_per_m2": -0.189, "asymmetry": 0.0, "isotope": "101Ru", "quadrupole_coupling_size_MHz": 2.1, "highest_NQR_line_MHz": 0.631}, "Ru2": {"Vzz_1e21_V_per_m2": -2.61, "asymmetry": 0.0, "isotope": "101Ru", "quadrupole_coupling_size_MHz": 29.0, "highest_NQR_line_MHz": 8.7}, "Ru3": {"Vzz_1e21_V_per_m2": -1.7, "asymmetry": 0.0, "isotope": "101Ru", "quadrupole_coupling_size_MHz": 18.9, "highest_NQR_line_MHz": 5.66}, "O1": {"Vzz_1e21_V_per_m2": -6.35, "asymmetry": 0.68, "isotope": "17O", "quadrupole_coupling_size_MHz": 3.93, "highest_NQR_line_MHz": 1.1}, "O2": {"Vzz_1e21_V_per_m2": 5.84, "asymmetry": 0.15, "isotope": "17O", "quadrupole_coupling_size_MHz": 3.62, "highest_NQR_line_MHz": 1.08}, "O3": {"Vzz_1e21_V_per_m2": 8.08, "asymmetry": 0.06, "isotope": "17O", "quadrupole_coupling_size_MHz": 5.0, "highest_NQR_line_MHz": 1.5}, "O4": {"Vzz_1e21_V_per_m2": 7.85, "asymmetry": 0.06, "isotope": "17O", "quadrupole_coupling_size_MHz": 4.86, "highest_NQR_line_MHz": 1.46}}}, "ground_state": {"method": "r²SCAN", "program": "dft", "energy_above_hull_meV_per_atom": 0, "magnetic_order": "antiferromagnetic"}, "notes_on_the_results": {"notes": ["The remaining notes are on the crystal's structure and ground state.", "Without a U, the gap in r²SCAN of a compound with moments on an open d shell can be several times too narrow.", "The ground state leaves out spin–orbit coupling, which is strong on Ru, and can change or remove the moments, and with them the order and any gap."]}, "run_times": {"this_property": ["r²SCAN single point with electric field gradients (40 atoms, 98 k-points, spin-polarised): 91 s on 16 vCPUs (AMD EPYC)."]}}